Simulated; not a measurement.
{"formula": "TiTcFeSb", "space_group": "F-43m", "property": "spin–orbit splittings at the band edges", "method": {"name": "r²SCAN with spin–orbit coupling", "program": "dft", "known_error": "In our tests on 11 semiconductors with no atom heavier than tellurium, r²SCAN's split-off energies were typically 5% under the measured ones (in Carrier and Wei, arXiv:cond-mat/0403409), while its gaps are usually too narrow, and its spin splittings have had only one test against measurement (Sakano et al., arXiv:1205.3005)."}, "notes": ["The bands, and so the gap, were made self-consistent with spin–orbit coupling, with no atom moved.", "The remaining notes are on the crystal's structure and ground state.", "r²SCAN puts the magnetic metals Cr, Fe and Co too low in energy beside many of their compounds, so one that has been made can seem unstable, most of all where that element is among its competing phases."], "caution": "The crystal's structure or ground state is in some doubt; see the notes after the results.", "structure": {"cell": {"a": 6.152}, "sites": [["Ti", "4a", 0, 0, 0], ["Tc", "4c", 0.25, 0.25, 0.25], ["Fe", "4d", 0.75, 0.75, 0.75], ["Sb", "4b", 0.5, 0.5, 0.5]], "relaxed_in": "r²SCAN", "starting_structure": "a calculated one from the Open Quantum Materials Database"}, "values": {"r²SCAN_gap_without_the_coupling_eV": 0.5, "r²SCAN_gap_with_the_coupling_eV": 0.49, "valence_top_at": "Γ", "conduction_bottom_at": "X", "valence_split_off_energy_eV": 0.006, "valence_spin_splitting_meV": 0, "valence_spin_splitting_coefficient_α_eV_Å": "under 0.05", "conduction_spin_splitting_meV": 0, "conduction_spin_splitting_coefficient_α_eV_Å": "under 0.05"}, "ground_state": {"method": "r²SCAN", "program": "dft", "energy_above_hull_meV_per_atom": 109, "magnetic_order": "none"}, "notes_on_the_results": {"notes": ["Without the coupling, the valence edge at Γ is a threefold level. With it, the edge there is twofold, counting spins, and a fourfold level lies 5.7 meV lower, which is the split-off energy. The coupling has the reverse of its sign in p orbitals, so papers often give this energy a minus sign.", "Without the coupling, the conduction edge at X has three levels within 241 meV. With it, the second pair of levels there lies 106 meV higher than the first, and the third 239 meV higher. The closest fit to one threefold level has a split-off energy of under 1 meV. That doesn't count as a value, since unrelated levels can fit so small an energy by chance.", "Spins at the valence edge: the band's two branches lie within 1 meV of each other. Near Γ they have no splitting that is linear in k, or one with a coefficient under 0.05 eV Å.", "Spins at the conduction edge: the band's two branches lie within 1 meV of each other. Near X they have no splitting that is linear in k, or one with a coefficient under 0.05 eV Å.", "The remaining notes are on the crystal's structure and ground state.", "In r²SCAN, a gap as narrow as this crystal's is often half the real one, or less."]}, "run_times": {"this_property": ["r²SCAN+SOC single point with band energies (4 atoms, 6×6×6 k-mesh, with a search for the band edges over many further k-points): 13 s on 4 vCPUs (Intel Xeon)."]}}